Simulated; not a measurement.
{"formula": "Li2AgBi3Se6", "space_group": "C2/m", "property": "electric field gradients and quadrupole couplings", "method": {"name": "r²SCAN", "program": "dft", "known_error": "In our tests on 74 crystals, 83 quadrupole couplings of various elements lay typically 10% from the measured ones, and within 25% four times in five, though small ones can be far off."}, "notes": ["The gradients are for atoms at rest. Vzz is the tensor's principal value of largest size. A coupling is the size of eQVzz/h, for the isotope's tabulated quadrupole moment Q (Stone, IAEA, INDC(NDS)-0833, 2021, and for Bi arXiv:2503.19488). A site's number counts its element's sites in the structure's order. The gradients are calculated with harder PAW data than usual, which can change the gradients at elements other than Bi by about a tenth.", "Spin–orbit coupling is left out, which can move the gradients at and beside Bi. In our tests it moved some heavy elements' by next to nothing, and Bi's in Bi₂Se₃ by over half.", "The remaining notes are on the crystal's structure and ground state.", "r²SCAN puts Cu's and Ag's filled d levels too high, so such a compound's gap is typically 0.6 to 1.1 eV too narrow, and can close.", "With spin–orbit coupling a gap in r²SCAN is usually too narrow, so it needn't be nearer the real one than the gap without."], "caution": "Some of these results are doubtful; see the notes after them.", "values": {"sites": {"Li": {"Vzz_1e21_V_per_m2": 0.013, "asymmetry": 0.31, "isotope": "7Li", "quadrupole_coupling_size_MHz": 0.012, "highest_NQR_line_MHz": 0.006}, "Ag": {"Vzz_1e21_V_per_m2": 2.21, "asymmetry": 0.23}, "Bi1": {"Vzz_1e21_V_per_m2": 10.8, "asymmetry": 0.14, "Vzz_axis": "towards a neighbouring Se", "isotope": "209Bi", "quadrupole_coupling_size_MHz": 110, "highest_NQR_line_MHz": 18.3}, "Bi2": {"Vzz_1e21_V_per_m2": -7.05, "asymmetry": 0.44, "Vzz_axis": "towards a neighbouring Se", "isotope": "209Bi", "quadrupole_coupling_size_MHz": 72.0, "highest_NQR_line_MHz": 11.8}, "Se1": {"Vzz_1e21_V_per_m2": 7.03, "asymmetry": 0.33}, "Se2": {"Vzz_1e21_V_per_m2": -1.52, "asymmetry": 0.82}, "Se3": {"Vzz_1e21_V_per_m2": -7.13, "asymmetry": 0.16}}}, "structure": {"cell": {"a": 17.895, "b": 4.133, "c": 8.149, "beta": 102.08}, "sites": [["Li", "4i", 0.3341, 0, 0.6678], ["Ag", "2a", 0, 0, 0], ["Bi", "2c", 0, 0, 0.5], ["Bi", "4i", 0.3326, 0, 0.1662], ["Se", "4i", 0.1673, 0, 0.0952], ["Se", "4i", 0.169, 0, 0.5792], ["Se", "4i", 0.4951, 0, 0.7562]], "relaxed_in": "r²SCAN", "starting_structure": "a calculated one from the Alexandria database"}, "ground_state": {"method": "r²SCAN", "program": "dft", "energy_above_hull_meV_per_atom": 0, "magnetic_order": "none"}, "notes_on_the_results": {"notes": ["By Löwdin's projections, Bi1's p orbital along the axis of Vzz holds 0.74 electrons, and the two across it 0.78 each on average; Bi2's p orbital along the axis of Vzz holds 0.77 electrons, and the two across it 0.75 each on average. These counts move charge from anions to cations, so they compare only between sites with like neighbours, and to about 0.03 electron. In our tests an imbalance of under 0.2 electron followed the gradient poorly.", "Where the asymmetry is near 1, Vzz's sign and axis say little."]}, "run_times": {"this_property": ["r²SCAN single point with electric field gradients (12 atoms, 150 k-points, 800 eV cutoff): 1.9 min on 4 vCPUs (Intel Xeon).", "r²SCAN single point (12 atoms, 150 k-points): 65 s on 4 vCPUs (Intel Xeon).", "Together these used 12 vCPU-minutes."]}}